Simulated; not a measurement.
{"step": "(CH3)3CNH2* → CH3C(CH2)(CH3)NH2* + H*", "face": "Cu(111)", "about": "Part of a network of reactions for the thermal atomic layer deposition of Cu on itself. The slab was cut from the crystal at rev-vdW-DF2's lattice (a = 3.608 Å), and is 6.2 Å thick, with its lowest 50% of atoms held. In rev-vdW-DF2's tests of this slab with Cl, CO and an adatom, a finer k-mesh than the energies' moved an energy of adsorption by up to 0.02 eV (1.4%), a wider cell (where the site was the same) by 0.03 eV (2.2%), and more held layers by 0.04 eV (3.0%), where the percentages are of those energies' mean size.", "method": "Plane-wave PAW DFT in our DFT code. rev-vdW-DF2 made the structures and vibrations, from starts that learned potentials proposed, and r²SCAN+rVV10, optB88-vdW and RPBE are single points on those structures. optB88-vdW is close kin to rev-vdW-DF2, so their agreement shows little, and RPBE has no dispersion, so it binds large fragments too weakly. A star marks what is adsorbed. Each fragment is alone in its cell on a clean face, where a film that grows is crowded and rough. Energies are electronic, with no zero-point energy unless they say so. The slab is Cu64, with its lowest 32 atoms held, in a cell of 0.90 nm² by 25 Å, with a dipole correction. Its k-mesh is 2×2 shifted for structures and 4×4 shifted for energies, which are extrapolated from a Gaussian smearing of 0.2 eV. Each energy had a search for lower electronic states. rev-vdW-DF2's also tested for a magnet, and the other methods have spin only where it found one. Wavenumbers are with the slab held still, so by the reduced mass the stretch of a bond to one of its atoms is too low, by up to about half where that atom is much the lighter. Reactants and products are each at their lowest found, and apart, from runs that aren't among those timed here. Free molecules and solids were relaxed in rev-vdW-DF2 too, in cells and meshes of their own, and each method has one cutoff for them and the slab. Atoms count as bonded within 1.22 times the sum of their covalent radii plus 0.1 Å, and hollows of different stacking aren't told apart.", "search": "The learned potential PET-MAD began 18 scans and 40 guesses with the bonds half made, and refined the lowest, which it also tried at 24 other places. Another learned potential climbed from 32 copies of the lowest tops. DFT tried 1 of the lowest paths, and a lower one may exist. Moves between sites and conformers are taken to be faster than the step. One calculator jumped between all these structures, which is the likely cause of any warning on its trajectory's energy.", "known_errors": ["Against 15 barriers of small molecules on Ru, Rh, Ir and NiAl, derived from measurements (three are those of functionals that match molecular beams, one of them RPBE), the mean absolute error was 0.41 eV (46% of the mean size) in rev-vdW-DF2, 0.50 (55%) in r²SCAN+rVV10, 0.35 (39%) in optB88-vdW and 0.16 (18%) in RPBE. On average rev-vdW-DF2 put the 7 from the gas 0.56 eV (77%) too low, the 5 splittings on the surface 0.29 eV (31%) too low and the 3 recombinations 0.28 eV (22%) too high. In rev-vdW-DF2, 29 differences between them of over 0.2 eV (0.87 on average) were 58% off, and 86% had the right sign. So rev-vdW-DF2 missed our pass mark (0.2 eV and 25%, with differences under 50% off and 85% right in sign). RPBE met it. Trends between faces are barely tested. No measured case had a halogen, a precursor or a large ligand, or was on Mo or a silicide.", "A random 162 steps were searched again on PET-MAD alone, about three times as hard and from another seed. In rev-vdW-DF2 its top was over 0.1 eV lower (about 14% of a typical barrier) in 24, and that much higher in 11. Only 10 of the lower ones were converged saddles that lead to the products, and those were at most 0.5 eV lower.", "As a test of the program alone, VASP made r²SCAN+rVV10 single points on the same structures for 1099 steps of smaller fragments without spin. Its barriers differed from our DFT code's by a mean 0.004 eV (0.6% of their mean size), and by at most 0.03."], "outcome": "The top is a saddle that was converged on DFT's forces, with a negative curvature along its mode. DFT relaxations from its two sides gave the structures before and after it. Those could stop at 0.05 eV/Å, so either may be a shelf and no true minimum.", "top_above_the_reactants_eV": {"rev-vdW-DF2": 1.48, "r²SCAN+rVV10": 1.42, "optB88-vdW": 1.58, "RPBE": 1.77, "range": "0.35 eV, 22% of their mean size (0.16 eV without RPBE)"}, "top_above_the_free_molecule_eV": {"rev-vdW-DF2": 0.58, "r²SCAN+rVV10": 0.29, "optB88-vdW": 0.59, "RPBE": 1.8, "range": "1.51 eV, 185% of their mean size (0.30 eV without RPBE)", "signs": "agree"}, "reaction_energy_eV": {"rev-vdW-DF2": 0.83, "r²SCAN+rVV10": 0.67, "optB88-vdW": 0.89, "RPBE": 1.1, "range": "0.43 eV, 49% of their mean size (0.22 eV without RPBE)", "signs": "agree"}, "rates": {"about": "By transition-state theory, at kT/h over the highest in free energy of the top and the two sides, with no tunnelling, diffusion or count of equivalent paths. Where two fragments meet, a constant is per site, and is to be multiplied by both coverages. The adsorbate's atoms vibrate harmonically on a rigid slab, with imaginary modes and those under 50 cm⁻¹ raised to that, which understates the entropy of what is loosely bound.", "°C": [200, 300, 400], "forward": {"rev-vdW-DF2_zero_point_change_to_the_top_eV": -0.19, "rev-vdW-DF2_prefactor_over_the_top_at_300_°C_per_s": "1.2e+12", "log10_rate_constant_per_s": {"rev-vdW-DF2": [-1.8, 0.7, 2.4], "r²SCAN+rVV10": [-1.1, 1.3, 2.9], "optB88-vdW": [-2.8, -0.2, 1.7], "RPBE": [-4.9, -1.9, 0.2], "range": [3.8, 3.2, 2.7], "range_without_RPBE": [1.7, 1.5, 1.2]}}, "backward": {"rev-vdW-DF2_zero_point_change_to_the_top_eV": -0.03, "rev-vdW-DF2_prefactor_over_the_top_at_300_°C_per_s": "6.4e+12", "log10_rate_constant_per_s": {"rev-vdW-DF2": [6.1, 7.3, 8.2], "r²SCAN+rVV10": [5.1, 6.5, 7.5], "optB88-vdW": [5.7, 7.0, 7.9], "RPBE": [5.9, 7.2, 8.1], "range": [1.0, 0.8, 0.7], "range_without_RPBE": [1.0, 0.8, 0.7]}}, "from_the_gas": {"about": "Of an ideal gas that is trapped at every collision, and then either leaves or takes this step, on 15 sites a nm².", "collisions_per_site_and_s_at_10_Pa": [9400.0, 8600.0, 7900.0], "log10_chance_per_collision": {"rev-vdW-DF2": [-9.9, -8.9, -8.2], "r²SCAN+rVV10": [-6.9, -6.4, -6.1], "optB88-vdW": [-10.0, -9.0, -8.3], "RPBE": [-22.9, -19.7, -17.4], "range": [16.0, 13.3, 11.3], "range_without_RPBE": [3.1, 2.6, 2.2]}}}, "in_rev-vdW-DF2": {"apart": {"(CH3)3CNH2*": "N to 1 Cu", "CH3C(CH2)(CH3)NH2*": "C to 1 Cu; N to 1 Cu", "H*": "H to 3 Cu"}, "along_the_path": {"before": {"eV_against_the_top_on_the_structures_mesh": -1.44, "parting_C10–H11_Å": 1.1, "bonded": "N to 1 Cu"}, "top": {"eV_against_the_top_on_the_structures_mesh": 0.0, "parting_C10–H11_Å": 1.77, "bonded": "C to 1 Cu; H to 1 Cu; N to 1 Cu"}, "after": {"eV_against_the_top_on_the_structures_mesh": -0.45, "parting_C10–H11_Å": 2.98, "bonded": "C to 2 Cu; H to 3 Cu; N to 1 Cu"}}, "at_the_top": {"bonds_to_the_slab_Å": {"C10–Cu(s)": [2.17], "H11–Cu(s)": [1.61], "N14–Cu(s)": [2.11]}, "own_bonds_Å": {"C1–C5": 1.53, "C5–C6": 1.54, "C5–C10": 1.53, "C5–N14": 1.5}, "bader_charge_e": -0.14, "bader_charges_e": {"C1": 0.01, "C5": 0.33, "C6": 0.02, "C10": -0.17, "N14": -0.97}, "work_function_eV": {"clean": 5.02, "with_it": 3.69}, "d_band_centre_of_the_bonded_atoms_when_clean_eV": -2.44, "largest_move_of_a_slab_atom_Å": 0.16, "wavenumbers_cm-1": "881i 64 74 91 144 184 192 232 292 344 366 403 460 489 537 554 712 747 885 898 924 967 990 1018 1060 1078 1144 1209 1302 1348 1365 1380 1411 1418 1428 1443 1449 1572 2891 2927 2947 2966 2994 3010 3014 3022 3301 3378", "structure_Å": "C1 0.00 0.00 3.24; H2 -0.83 -0.45 3.79; H3 0.93 -0.17 3.81; H4 0.10 -0.53 2.28; C5 -0.25 1.49 3.04; C6 -0.28 2.20 4.41; H7 0.66 2.03 4.96; H8 -0.42 3.28 4.29; H9 -1.11 1.81 5.02; C10 -1.57 1.78 2.32; H11 -1.56 0.55 1.05; H12 -2.40 1.22 2.77; H13 -1.81 2.85 2.35; N14 0.89 2.05 2.24; H15 1.78 1.72 2.63; H16 0.90 3.08 2.34; Cu(s) -1.61 1.89 0.16; Cu(s) 0.99 1.86 0.14"}}, "notes": ["No barrier was sought between the gas and its adsorbed state."], "run_times": ["a search for a fragment's poses with the learned potential PET-MAD (80 atoms): 495 s on 16 vCPUs (AMD EPYC).", "a search for a step's saddles with the learned potential PET-MAD (80 atoms): 442 s on 16 vCPUs (AMD EPYC).", "rev-vdW-DF2 search for a saddle and its ends in our DFT code, with the learned potential PET-MAD choosing the steps (80 atoms): 683 s on 16 vCPUs (Intel Xeon).", "rev-vdW-DF2 relaxation of a slab in our DFT code (64 atoms): 33 s on 16 vCPUs (AMD EPYC).", "rev-vdW-DF2 single point on a slab in our DFT code, with a search for lower electronic states, 3 runs (64 to 80 atoms): 22 to 557 s each on 16 vCPUs (AMD EPYC, Intel Xeon).", "r²SCAN+rVV10 single point on a slab in our DFT code, with a search for lower electronic states, 2 runs (64 to 80 atoms): 210 to 480 s each on 16 vCPUs (AMD EPYC, Intel Xeon).", "optB88-vdW single point on a slab in our DFT code, with a search for lower electronic states, 2 runs (64 to 80 atoms): 73 to 99 s each on 16 vCPUs (Intel Xeon).", "RPBE single point on a slab in our DFT code, with a search for lower electronic states, 2 runs (64 to 80 atoms): 50 to 115 s each on 16 vCPUs (AMD EPYC).", "searches for saddles and their ends with a learned potential, and not DFT (80 atoms): 22 s on one shared H100.", "rev-vdW-DF2 force constants of an adsorbate by finite differences in our DFT code, 3 runs (80 atoms): 712 to 1,848 s each on 16 vCPUs (Intel Xeon)."]}